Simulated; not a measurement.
{"formula": "Sr4IrO6", "space_group": "R-3c", "property": "core-level shift in X-ray photoemission", "of": {"line": "Ir 4f", "reference": "iridium, in space group 225"}, "method": {"name": "r²SCAN without spin–orbit coupling, with a core electron lifted to the lowest empty level on one atom in a supercell of 44 atoms, and the valence electrons relaxed (ΔSCF). Our own script subtracts the reference crystal's result", "program": "VASP 6.6.1, with our DFT code and pydefect 0.10.1 for a charged supercell's images", "known_error": "Our only tests on magnets were ten lines of Fe, Co, Ni, NiO, Co₃Sn₂S₂, CuBi₂O₄ and VN (to which r²SCAN gives moments), of which divalent Cu's lay 1.9 eV below the measured one with the electron lifted as here, and the others from 0.7 below to 0.4 above, while in ionic oxides without moments most lines were about 1 eV too high."}, "notes": ["Counted from the valence band's top, as the known error's measurements of such crystals are too, a shift tells as much of that top as of the atom's charge. Counted from the Fermi level, as most spectra are, the line would lie higher by up to that top's real distance from the conduction band. The top is r²SCAN's, whose error differs between kinds of state, so a small shift between two crystals with unlike tops may be the functional's.", "A positive shift is a higher binding energy than the reference's. The initial-state part is from the level's depth in the ground state, and the screening part is positive where the hole is screened less well than in the reference. Satellites, vibrations and surfaces are left out.", "The reference was calculated at its measured structure.", "The remaining notes are on the crystal's structure and ground state.", "The magnetic orders were compared without spin–orbit coupling, which is strong on Ir, and can change which is lowest.", "r²SCAN can choose the wrong magnetic order, or give one to a crystal that really has none."], "caution": "The crystal's structure or ground state is in some doubt; see the notes after the results.", "values": {"binding_energy_from_the_valence_band_top_eV": 60.62, "binding_energy_shift_eV": -0.18, "initial_state_part_eV": 0.1, "screening_part_eV": -0.28, "counted_from": "the valence band's top", "reference_counted_from": "the Fermi level"}, "structure": {"cell": {"a": 9.759, "c": 11.85}, "sites": [["Sr", "6a", 0, 0, 0.25], ["Sr", "18e", 0.3659, 0, 0.25], ["Ir", "6b", 0, 0, 0], ["O", "36f", 0.0269, 0.1846, 0.4008]], "relaxed_in": "r²SCAN", "starting_structure": "a measured one from the Crystallography Open Database"}, "ground_state": {"method": "r²SCAN", "program": "our DFT code", "energy_above_hull_meV_per_atom": 0, "magnetic_order": "ferromagnetic", "kind_of_order_is_decided_in_this_method": false}, "notes_on_the_results": {"notes": ["The spins were started in the crystal's ferromagnetic order. The reference, iridium, is calculated with no moments allowed, so any shift includes what the moments themselves do. The calculated moment on Ir, if it is real, would split the line into a multiplet. That is left out, since the level is averaged over both spins, so a spectrum's tallest peak may lie elsewhere. The hole changes its atom's valence moment from 0.5 to 0.0 μB. A real line then has satellites, and this is the energy of its best screened part.", "In r²SCAN, whose gaps are usually too narrow, the hole pulls an empty level down to the valence band, and electrons fall into it. That makes the energy less sure than usual. With the core electron taken out, the supercell's charge then spreads through that band, and a point charge's correction for its periodic images doesn't apply. So the energy is a neutral supercell's, in which the core electron stays, and which has no such correction. That stands for photoemission with the lowered level filled, since taking an electron from the valence band's top, far from the hole, costs nothing on this scale. If a real hole pulls such a level down too, its line has satellites, and this is the energy of its best screened part.", "The level's depth is from the crystal's own cell, and the screening part from two runs of the supercell with the same settings, with the hole and without. There the hole's atom is a species of its own, and the others may have softer PAW files. The neutral supercell was run beside a charged one, and is taken since its energy is lower than that one's with the correction. Its valence band's top is placed by a further run of the crystal's own cell, with the other atoms' PAW files.", "The remaining notes are on the crystal's structure and ground state.", "The magnetic order is undecided, since the lowest states are too close to rank with confidence.", "The gap depends on the order: in r²SCAN and on the same k-points, another state, with opposed spins and no net moment, has a gap that is 0.13 eV wider.", "A distortion to a lower symmetry strains the crystal by up to 0.9% and shifts atoms by up to 0.04 Å, which is averaged out in the structure that is given.", "Without a U, the gap in r²SCAN of a compound with moments on an open d shell can be several times too narrow."]}, "run_times": {"this_property": ["Our DFT code, PBEsol+U DFPT permittivity and Born charges with their ground state (22 atoms, 96 k-points, 8×8×8 k-mesh for the field's response in a reduced basis, spin-polarised): 5.9 min on 32 vCPUs (AMD EPYC).", "pydefect, image-charge correction: 2 s on 4 vCPUs (Intel Xeon).", "Its runs, timed or not, include those on its reference."]}}